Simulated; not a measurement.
{"formula": "MgPtAg2", "space_group": "P4/mmm", "property": "Bader charges", "method": {"name": "r²SCAN, with Bader's analysis of the density", "program": "our DFT code", "known_error": "In our tests on over 100 crystals, our DFT code's and VASP's mean charges of an element differed by 0.01 e in the median, and by about 0.3 e at most, in perchlorates, where our DFT code's match a calculation with all the electrons."}, "notes": ["A Bader charge is not an oxidation state: in a salt it's usually smaller, and in an alloy it also counts how the atoms share the space.", "Our own script averages the atoms' charges, and gives any maximum of the density on a bond between two like atoms of a non-metal or metalloid to those atoms.", "Electrons between the atoms, as in an electride, count as an atom's unless the density has a maximum there.", "The values leave out spin–orbit coupling."], "structure": {"cell": {"a": 3.958, "c": 4.181}, "sites": [["Mg", "1a", 0, 0, 0], ["Pt", "1c", 0.5, 0.5, 0], ["Ag", "2e", 0, 0.5, 0.5]], "relaxed_in": "r²SCAN", "starting_structure": "a calculated one from the Alexandria database"}, "values": {"mean_charges_e": {"Mg": 1.61, "Pt": -1.14, "Ag": -0.24}, "mean_basin_volumes_Å3": {"Mg": 5.6, "Pt": 23.6, "Ag": 18.1}}, "ground_state": {"method": "r²SCAN", "program": "our DFT code", "energy_above_hull_meV_per_atom": 108, "magnetic_order": "none"}, "run_times": {"this_property": ["Our DFT code, r²SCAN single point with Bader charges (4 atoms, 3,168 k-points): 12 s on 4 vCPUs (AMD EPYC)."]}}